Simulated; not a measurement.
{"formula": "Ba4HfTi3O12", "space_group": "I4mm", "property": "phonon spectrum", "method": {"name": "harmonic phonons by finite displacements in r²SCAN", "program": "Our DFT code for the forces and phonopy 4.13 for the interpolation, with our own scripts for the force constants and sums", "known_error": "In our tests of r²SCAN, 11 of 136 crystals with a measured structure had an imaginary mode, and in 7 crystals whose lowest mode was at 20i to 73i cm⁻¹, VASP's lay within 9 cm⁻¹ of it."}, "notes": ["The force constants are from frozen waves at 4 distinct wavevectors, on a superlattice that is at least 14 Å across.", "The LO–TO splitting is from Born charges and ε∞ found by perturbation theory in our DFT code with r²SCAN.", "The zone's boundary is listed only where a wave doubles the cell.", "The dispersion's lines are in the reciprocal axes of the conventional cell, and run from Γ up to the wave that doubles the primitive cell. A point with * is interpolated, which is least sure for the lowest branches, and can make a real mode imaginary. At ζ = 0 the longitudinal modes have their shift for that direction.", "A negative frequency is an imaginary one.", "Wavevectors q are in the reciprocal axes of the conventional cell.", "The values leave out spin–orbit coupling.", "The remaining notes are on the crystal's structure and ground state.", "The gap in r²SCAN is typically 20 to 30% too narrow, by our tests."], "caution": "Some of these results are doubtful; see the notes after them.", "structure": {"cell": {"a": 8.061, "c": 8.185}, "sites": [["Ba", "8c", 0.2493, 0.2493, 0], ["Hf", "2a", 0, 0, 0.2527], ["Ti", "2a", 0, 0, 0.7507], ["Ti", "4b", 0, 0.5, 0.2377], ["O", "2a", 0, 0, 0.0001], ["O", "2a", 0, 0, 0.5129], ["O", "4b", 0, 0.5, 0.0154], ["O", "8d", 0.2496, 0, 0.7557], ["O", "8d", 0.2574, 0, 0.2584]], "relaxed_in": "r²SCAN", "starting_structure": "an ordered model of a disordered alloy, made by putting other elements into a structure from the Materials Project or the Crystallography Open Database and relaxing it with the learned potential PET-OMat"}, "values": {"has_imaginary_modes": true, "most_imaginary_frequency_cm-1": -229, "most_imaginary_at": "Γ", "highest_frequency_cm-1": 795, "optical_frequencies_at_gamma_cm-1": [-229, -229, 95, 95, 96, 97, 100, 102, 106, 106, 112, 137, 150, 150, 158, 172, 172, 182, 186, 186, 226, 252, 262, 262, 266, 266, 276, 282, 282, 301, 328, 328, 331, 338, 344, 344, 350, 383, 393, 393, 408, 408, 426, 433, 433, 452, 461, 461, 464, 471, 494, 494, 538, 596, 712, 773, 775], "frequencies_at_zone_boundary_cm-1": {"q = (0, 0, 1)": [-225, -225, 98, 98, 101, 106, 108, 108, 115, 121, 121, 127, 131, 131, 143, 146, 152, 160, 163, 163, 179, 188, 188, 221, 234, 248, 248, 263, 263, 297, 304, 305, 305, 317, 319, 319, 333, 333, 338, 340, 369, 369, 411, 413, 413, 424, 430, 430, 443, 470, 485, 485, 510, 510, 526, 544, 672, 702, 737, 795], "q = (1/2, 0, 1/2)": [-223, 74, 77, 88, 94, 97, 101, 104, 107, 112, 115, 122, 126, 141, 156, 176, 183, 193, 202, 211, 212, 215, 218, 220, 220, 225, 239, 250, 265, 271, 286, 288, 304, 309, 316, 335, 341, 352, 358, 359, 359, 383, 389, 399, 417, 432, 438, 448, 463, 464, 474, 479, 487, 508, 568, 571, 696, 737, 749, 776], "q = (1/2, 1/2, 0)": [76, 77, 84, 93, 96, 97, 100, 102, 109, 113, 122, 127, 134, 159, 161, 185, 194, 196, 206, 206, 207, 214, 215, 220, 228, 229, 245, 250, 254, 263, 269, 300, 304, 311, 313, 332, 339, 346, 350, 360, 382, 383, 387, 391, 420, 428, 430, 447, 457, 464, 471, 472, 489, 528, 529, 586, 698, 710, 767, 777]}, "dispersion_cm-1": {"(ζ, 0, 0)": {"ζ = 0": [-229, 0, 0, 0, 49, 95, 95, 96, 97, 100, 102, 106, 106, 112, 137, 150, 151, 158, 172, 182, 186, 186, 226, 252, 262, 262, 265, 266, 276, 281, 282, 301, 327, 328, 331, 338, 343, 344, 350, 361, 383, 393, 398, 408, 426, 432, 433, 452, 458, 461, 463, 464, 471, 494, 538, 596, 680, 712, 773, 775], "ζ = 1/2*": [-224, 71, 75, 90, 98, 99, 101, 106, 111, 112, 112, 114, 120, 134, 142, 175, 176, 179, 190, 201, 210, 211, 219, 222, 233, 243, 255, 269, 271, 280, 283, 291, 300, 306, 319, 322, 337, 338, 351, 364, 367, 385, 396, 405, 418, 425, 440, 440, 453, 469, 471, 488, 490, 491, 532, 584, 695, 711, 751, 787], "ζ = 1": [-225, -225, 98, 98, 101, 106, 108, 108, 115, 121, 121, 127, 131, 131, 143, 146, 152, 160, 163, 163, 179, 188, 188, 221, 234, 248, 248, 263, 263, 297, 304, 305, 305, 317, 319, 319, 333, 333, 338, 340, 369, 369, 411, 413, 413, 424, 430, 430, 443, 470, 485, 485, 510, 510, 526, 544, 672, 702, 737, 795]}, "(ζ, ζ, 0)": {"ζ = 0": [-229, 0, 0, 0, 49, 95, 95, 96, 97, 100, 102, 106, 106, 112, 137, 150, 151, 158, 172, 182, 186, 186, 226, 252, 262, 262, 265, 266, 276, 281, 282, 301, 327, 328, 331, 338, 343, 344, 350, 361, 383, 393, 398, 408, 426, 432, 433, 452, 458, 461, 463, 464, 471, 494, 538, 596, 680, 712, 773, 775], "ζ = 1/4*": [-159, 54, 55, 87, 94, 96, 97, 99, 103, 106, 106, 111, 116, 136, 141, 155, 167, 169, 191, 193, 193, 199, 220, 237, 243, 244, 259, 260, 276, 279, 288, 302, 304, 317, 329, 334, 337, 342, 359, 368, 388, 389, 400, 403, 406, 415, 443, 450, 455, 458, 466, 474, 479, 507, 534, 594, 688, 712, 769, 776], "ζ = 1/2": [76, 77, 84, 93, 96, 97, 100, 102, 109, 113, 122, 127, 134, 159, 161, 185, 194, 196, 206, 206, 207, 214, 215, 220, 228, 229, 245, 250, 254, 263, 269, 300, 304, 311, 313, 332, 339, 346, 350, 360, 382, 383, 387, 391, 420, 428, 430, 447, 457, 464, 471, 472, 489, 528, 529, 586, 698, 710, 767, 777]}, "(0, 0, ζ)": {"ζ = 0": [-229, -229, 0, 0, 0, 95, 95, 96, 97, 100, 102, 106, 106, 112, 144, 150, 150, 172, 172, 182, 186, 186, 210, 226, 256, 262, 262, 266, 266, 276, 282, 282, 328, 328, 331, 338, 344, 344, 350, 376, 393, 393, 408, 408, 426, 433, 433, 452, 461, 461, 463, 464, 471, 494, 494, 596, 711, 716, 773, 775], "ζ = 1/2*": [-226, -226, 73, 73, 98, 98, 100, 103, 108, 110, 114, 114, 114, 118, 142, 142, 172, 173, 184, 184, 197, 209, 209, 210, 222, 222, 257, 271, 271, 286, 286, 291, 303, 303, 325, 331, 342, 344, 359, 359, 381, 381, 416, 416, 417, 424, 424, 440, 445, 474, 486, 486, 492, 492, 534, 576, 693, 742, 742, 784], "ζ = 1": [-225, -225, 98, 98, 101, 106, 108, 108, 115, 121, 121, 127, 131, 131, 143, 146, 152, 160, 163, 163, 179, 188, 188, 221, 234, 248, 248, 263, 263, 297, 304, 305, 305, 317, 319, 319, 333, 333, 338, 340, 369, 369, 411, 413, 413, 424, 430, 430, 443, 470, 485, 485, 510, 510, 526, 544, 672, 702, 737, 795]}}, "density_of_states": {"bin_width_cm-1": 40, "percent_of_modes": [0, 2, 15, 6, 8, 9, 7, 7, 9, 6, 7, 7, 5, 2, 2, 0, 0, 2, 2, 2], "percent_imaginary": 2.1}, "mean_frequency_cm-1": null, "zero_point_energy_meV_per_atom": null, "vibrational_entropy_J_per_K_mol_atoms": null, "isochoric_heat_capacity_J_per_K_mol_atoms": null}, "ground_state": {"method": "r²SCAN", "program": "our DFT code", "energy_above_hull_meV_per_atom": 8, "magnetic_order": "none"}, "notes_on_the_results": {"notes": ["There are imaginary modes at 3 of the 4 wavevectors that were calculated. The lowest calculated mode is 229i cm⁻¹ at Γ. It has 58% of its kinetic energy on Ti and 42% on O, and moves the atoms mostly perpendicular to c. So the crystal would distort at 0 K, unless zero-point motion prevents it. Heat can make such a structure stable, which harmonic phonons can't show.", "The optical frequencies at Γ are without the shift of the longitudinal modes, which takes none above the highest.", "The sums over the modes don't count as values, since they need every mode to be real. With every imaginary mode, which is 2.1% of all, taken as a real one of the same size, the sums over the zone give a mean frequency of 307 cm⁻¹, a zero-point energy of 57.0 meV per atom, and at 298 K an entropy of 22.3 and a heat capacity of 20.3 J/(K·mol of atoms). The lowest gap in the spectrum runs from 596 to 672 cm⁻¹."]}, "run_times": {"this_property": ["Our DFT code, r²SCAN single point (20 atoms, 4×4×4 k-mesh): 28 s on 4 vCPUs (AMD EPYC).", "Our DFT code, r²SCAN single point, 90 runs: from 9 s (20 atoms, 4×4×4 k-mesh) to 34 s (40 atoms, 32 k-points) on 16 vCPUs (AMD EPYC), summing to 31 min.", "Our DFT code, r²SCAN DFPT permittivity and Born charges with their ground state (20 atoms, 4×4×4 k-mesh, further k-points of its own for the field's response): 16 s on 16 vCPUs (AMD EPYC).", "phonopy, phonon spectrum and thermal properties from given force constants (20 atoms): 4 s on 4 vCPUs (AMD EPYC).", "phonopy, phonon density of states from given force constants (20 atoms): 2 s on 4 vCPUs (AMD EPYC).", "phonopy, phonon dispersion from given force constants (20 atoms): 1 s on 4 vCPUs (AMD EPYC).", "Together these used 8.4 vCPU-hours."]}}